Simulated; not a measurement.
{"formula": "Sc3Al", "space_group": "Pm-3m", "property": "optical response and colour of a metal", "method": {"name": "r²SCAN", "program": "dft", "known_error": "In our tests on 21 metals, its reflectance near 633 nm missed the measured one by 4 percentage points in the median, but by 19 to 28 in copper, TiN and AuAl₂, and in an earlier test by 38 in VN."}, "notes": ["The spectrum is that of independent particles, without local fields or spin–orbit coupling. The free electrons' damping isn't calculated, but taken as 0.1 eV. The transitions between bands are smeared by 0.1 eV, and their lifetimes, which would smooth peaks and dips, are left out.", "A reflectance is a flat surface's at normal incidence, and the colour is that of its mirror reflection in daylight. They and ε are means over polarisations. The film is free-standing and has that mean ε, and the sunlight is AM1.5G. The sphere is far smaller than the wavelength, and a value for a range is a mean over photon energy. The dip is the lowest clear local minimum from 390 to 750 nm, and its place is only rough.", "These are the figures of the magnetic order that is given, and can change much with that order. The plasma energy and colour can be far off if the moments are false.", "The lowest plasmon is taken as the first energy at which ε₁ rises through zero with an ε₂ under 2, or under 5 if that zero is sharp. The strongest peak of energy loss can lie far higher. Over 8 eV ε₁ often grazes zero, so the plasmon can be many eV wide, and another zero could have counted. Its energy hasn't been tested against measurement.", "The remaining notes are on the crystal's structure and ground state.", "r²SCAN can give a metal moments that are too large, or that the real one lacks, and can choose the wrong order."], "caution": "The crystal's structure or ground state is in some doubt; see the notes after the results.", "values": {"unscreened_plasma_energy_of_free_electrons_eV": 2.93, "lowest_plasmon_eV": 13.39, "interband_onset_eV": null, "reflectance_percent": {"450 nm": 43, "550 nm": 57, "633 nm": 60, "650 nm": 60}, "permittivity_at_633_nm": {"ε1": -7.1, "ε2": 16}, "dip_in_reflectance": {"wavelength_nm": 400, "reflectance_percent": 38}, "interband_ε2": {"0.5 eV": 49, "0.75 eV": 38, "1 eV": 30, "1.25 eV": 35, "1.5 eV": 32, "2 eV": 16, "3 eV": 8.3, "5 eV": 5.8}, "plasmonic_quality_−ε1/ε2_at_633_nm": 0.43, "colour_CIELAB": {"L*": 80, "a*": 0, "b*": 13, "C*": 13}, "sunlight_absorbed_by_an_opaque_piece_percent": 42, "daylight_through_a_10_nm_film_percent": 34, "absorption_of_a_small_sphere_in_water_um2_per_um3": {"400 to 700 nm": 24, "700 to 1350 nm": 4.7}, "mean_interband_ε2_from_800_to_2500_nm": 36}, "structure": {"cell": {"a": 4.441}, "sites": [["Sc", "3c", 0, 0.5, 0.5], ["Al", "1a", 0, 0, 0]], "relaxed_in": "r²SCAN", "starting_structure": "a calculated one from the Open Quantum Materials Database"}, "ground_state": {"method": "r²SCAN", "program": "dft", "energy_above_hull_meV_per_atom": 35, "magnetic_order": "ferromagnetic", "kind_of_order_is_decided_in_this_method": false}, "notes_on_the_results": {"notes": ["The mean ε₁ first rises through zero at 0.85 eV, but with an ε₂ of 33 that is too damped to count as a plasmon. The lowest zero that is sharp, or has little loss, is the plasmon at 13.39 eV.", "Up to 8 eV, the mean ε₂ of the transitions between bands has a local peak of 11 at 6.1 eV. It is already over 1 at 0.3 eV, the lowest energy that is looked at, so no onset is given. A clear window, in which it stays under 1 just above the plasmon, is looked for only where the plasmon lies under 5 eV.", "Between 0.5 and 5 eV, a small sphere of it in water absorbs with its most prominent peak at 4.40 eV, where its cross-section for each volume is 75 μm² per μm³ and ε is −1.3 + 5.3i. The sphere's plasmon needs ε₁ near −3.5 and a small ε₂.", "The remaining notes are on the crystal's structure and ground state.", "The crystal lies 35 meV per atom above another structure of this formula, one from the Materials Project in space group P6_3/mmc.", "The magnetic order is undecided, since the lowest states are too close to rank with confidence."]}, "run_times": {"this_property": ["r²SCAN single point with independent-particle optics (4 atoms, 3,456 k-points, 61 bands, k·p interpolation between the k-points, spin-polarised): 1.8 min on 4 vCPUs (Intel Xeon)."]}}